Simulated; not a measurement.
{"formula": "Hf3NiRu2GaAl2", "space_group": "Amm2", "property": "optical response and colour of a metal", "method": {"name": "r²SCAN", "program": "dft", "known_error": "In our tests on 21 metals, its reflectance near 633 nm missed the measured one by 4 percentage points in the median, but by 19 to 28 in copper, TiN and AuAl₂, and in an earlier test by 38 in VN."}, "notes": ["The spectrum is that of independent particles, without local fields or spin–orbit coupling. The free electrons' damping isn't calculated, but taken as 0.1 eV. The transitions between bands are smeared by 0.1 eV, and their lifetimes, which would smooth peaks and dips, are left out.", "A reflectance is a flat surface's at normal incidence, and the colour is that of its mirror reflection in daylight. They and ε are means over polarisations. The film is free-standing and has that mean ε, and the sunlight is AM1.5G. The sphere is far smaller than the wavelength, and a value for a range is a mean over photon energy. The dip is the lowest clear local minimum from 390 to 750 nm, and its place is only rough.", "The lowest plasmon is taken as the first energy at which ε₁ rises through zero with an ε₂ under 2, or under 5 if that zero is sharp. The strongest peak of energy loss can lie far higher. Over 8 eV ε₁ often grazes zero, so the plasmon can be many eV wide, and another zero could have counted. Its energy hasn't been tested against measurement."], "structure": {"cell": {"a": 3.306, "b": 12.383, "c": 7.13}, "sites": [["Hf", "2a", 0, 0, 0], ["Hf", "4d", 0, 0.1975, 0.3947], ["Ni", "2a", 0, 0, 0.597], ["Ru", "4e", 0.5, 0.1689, 0.0933], ["Ga", "2b", 0.5, 0, 0.3421], ["Al", "4e", 0.5, 0.1249, 0.7233]], "relaxed_in": "r²SCAN", "starting_structure": "a calculated one from the Open Quantum Materials Database"}, "values": {"unscreened_plasma_energy_of_free_electrons_eV": 3.27, "least_unscreened_plasma_energy_over_polarisations_eV": 2.37, "polarisation_of_plasmon_and_onset": "along a", "lowest_plasmon_eV": 17.21, "interband_onset_eV": null, "reflectance_percent": {"450 nm": 53, "550 nm": 50, "633 nm": 55, "650 nm": 55}, "permittivity_at_633_nm": {"ε1": 2.0, "ε2": 23}, "dip_in_reflectance": {"wavelength_nm": 530, "reflectance_percent": 49}, "interband_ε2": {"0.5 eV": 59, "0.75 eV": 40, "1 eV": 29, "1.25 eV": 27, "1.5 eV": 33, "2 eV": 23, "3 eV": 17, "5 eV": 11}, "colour_CIELAB": {"L*": 77, "a*": 4, "b*": -1, "C*": 5}, "sunlight_absorbed_by_an_opaque_piece_percent": 44, "daylight_through_a_10_nm_film_percent": 22, "width_of_hyperbolic_range_eV": 0.0, "absorption_of_a_small_sphere_in_water_um2_per_um3": {"400 to 700 nm": 12, "700 to 1350 nm": 4.1}, "mean_interband_ε2_from_800_to_2500_nm": 35}, "ground_state": {"method": "r²SCAN", "program": "dft", "energy_above_hull_meV_per_atom": 60, "magnetic_order": "none"}, "notes_on_the_results": {"notes": ["The free electrons' plasma energy is 3.27 eV (4.5 along a, 2.4 along b and 2.4 along c). The plasmon is given for light polarised along a, where the crystal conducts best. That polarisation's ε₁ first rises through zero at 0.96 eV, but with an ε₂ of 33 that is too damped to count as a plasmon. The lowest zero that is sharp, or has little loss, is the plasmon at 17.21 eV.", "Up to 8 eV, the mean ε₂ of the transitions between bands has a local peak of 34 at 1.5 eV. For light polarised along a, the ε₂ of the transitions between bands is already over 1 at 0.3 eV, the lowest energy that is looked at, so no onset is given. A clear window, in which it stays under 1 just above the plasmon, is looked for only where the plasmon lies under 5 eV.", "The absorption of a small sphere of it in water has no strong, clear peak between 0.5 and 5 eV, but rises to 49 μm² per μm³ by 5 eV. The sphere's plasmon needs ε₁ near −3.5 and a small ε₂.", "From 2.96 eV to 3.60 eV, ε₁ is negative for one polarisation and positive for another, and that is the widest of several such stretches. But to count as hyperbolic it has to be larger in size than ε₂ in both, and no such range is 0.05 eV wide. Within that stretch it comes nearest at 3.35 eV, where ε is −3.2 + 15i along a, 3.1 + 14i along b and 1.0 + 14i along c."]}, "run_times": {"this_property": ["r²SCAN single point with independent-particle optics (9 atoms, 396 k-points, 198-point k-mesh for the optics, 150 bands, k·p interpolation between the k-points): 1.9 min on 4 vCPUs (AMD EPYC)."]}}